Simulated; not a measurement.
{"formula": "HfPdSb", "space_group": "Pnma", "property": "surface energy and work function", "of": {"face": "(2 1 0)", "termination": "Sb, with Hf at 0.13 Å beneath it as cut"}, "method": {"name": "r²SCAN on a slab", "program": "dft"}, "notes": ["The cut breaks 13.7 Hf–Pd (3.04 to 3.24 Å), 9.1 Hf–Sb (2.98 to 3.07 Å), 9.1 Pd–Sb (2.65 to 2.72 Å) and 4.6 Hf–Hf (3.39 Å) bonds per nm², for the two new faces together.", "The slab is bare and stoichiometric. A learned potential (PET-OMat) chose its cut and starting positions, from which r²SCAN relaxed it.", "The values leave out spin–orbit coupling."], "caution": "Some of these results are doubtful; see the notes after them.", "structure": {"cell": {"a": 6.642, "b": 4.393, "c": 7.951}, "sites": [["Hf", "4c", 0.0166, 0.25, 0.2078], ["Pd", "4c", 0.1662, 0.25, 0.5754], ["Sb", "4c", 0.2578, 0.25, 0.9]], "relaxed_in": "r²SCAN", "starting_structure": "a calculated one from the Materials Cloud three-dimensional crystals database, as copied in the data set Massive Atomic Diversity", "slab": {"atoms": 48, "thickness_A": 10.6, "surface_cell": {"a": 7.95, "b": 11.01, "gamma": 90.0}}}, "values": {"surface_energy_J_per_m2": null, "work_function_eV": null}, "ground_state": {"method": "r²SCAN", "program": "dft", "energy_above_hull_meV_per_atom": 117, "magnetic_order": "none"}, "notes_on_the_results": {"notes": ["More than 3.5 Å below the face, neighbouring atoms move 0.6 Å against each other as the slab relaxes, so it may no longer be a piece of this crystal. So its figures are unreliable, and none is given as a value."], "on_the_method": {"known_error": "None applies, since it gives no value."}}, "run_times": {"this_property": ["The learned potential PET-OMat, first guess at the structure, which DFT may not use (12 atoms): 12 s on 4 vCPUs (Intel Xeon).", "The learned potential PET-OMat, screening and relaxations of candidate slabs, 3 runs (at most 112 atoms): from 46 s (1 face) to 4.3 min (13 faces) on 16 vCPUs, summing to 6.2 min.", "r²SCAN relaxation in a fixed cell, 3 runs (cell with vacuum): from 29 s (24 atoms, 45 k-points, 5 steps) to 2.8 min (48 atoms, 30 k-points, 8 steps) on 16 vCPUs (AMD EPYC), summing to 5.2 min.", "r²SCAN single point, 6 runs: from 19 s (12 atoms, 875 k-points) to 1.9 min (48 atoms, 63 k-points, cell with vacuum) on 16 vCPUs, summing to 6.4 min.", "Together these used 4.8 vCPU-hours.", "These runs were for 3 cuts of its faces together."]}}